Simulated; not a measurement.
{"material": "HfO2 with Ho on 6.25% of the cation sites and compensating vacancies on 1.56% of the O sites, stress-free", "wanted": "its permittivity, stiffness and piezoelectric constants", "series": ["HfO2 with 2 X on cation sites and 1 anion vacancy, in a cell of 32 formula units, stress-free: the element X changes", "Fluorite oxides with 2 Ho on cation sites and 1 anion vacancy, in a cell of 32 formula units, stress-free: the host changes", "HfO2 with 2n Ho on cation sites and n anion vacancies, in a cell of 32 formula units, stress-free: the number n changes"], "method": "Plane-wave PAW DFT in our DFT code, at 0 K, in a neutral periodic cell of 32 formula units, Hf30Ho2O63, with a smooth cutoff centred at 570 eV (510 in HSE06). Structures were searched with the learned potential PET-MAD, and relaxed on the forces of r²SCAN+rVV10. The cations are in one fixed quasi-random arrangement. Vacancies and guest anions are on the lowest sites that a search of each stress-free phase found. The search for the tetragonal phase leans against forms in which Hf and Zr lose their eighth bond, so such a form can lie lower. The cell's edges are relaxed and its angles held, but for the monoclinic one. The 4f shell of Ho is held in the core. Values in r²SCAN, PBEsol, LDA and HSE06 are each relaxed again in that functional, on its own lattice. Gaps are between the last filled and the first empty level on four k-points that include Γ, after a search for lower electronic states. Optical permittivities and Born charges are by perturbation theory, on k-points that our DFT code refines. The ions' harmonic response, the stiffness and the Berry phases are by finite differences on the k-point (¼, ¼, ¼), and in HSE06 on those four points.", "definitions": "Permittivities are relative and at fixed strain, stiffnesses are at fixed field, and piezoelectric constants are the proper ones. All are those of one domain, with no part from moving walls, hopping defects or a change of phase. Axes 1, 2 and 3 are x, y and z, which lie along or near each cell's a, b and c. In the polar phase a is the long axis, and c points along the polarisation as counted from the fluorite structure. The tetragonal phase has a cell like the fluorite's, and its fourfold axis is that of its largest shift, which is usually a. d33f is along c, with the plane across it clamped. A mean is a third of the trace. The effective polar frequency is that at which one vibration with all the Born charges' strength would give the ions' part of the permittivity. The shifts are means along axis 3, for a field or a strain along it, and linearity is tested only there. Coordinations are Hoppe's effective ones.", "known_errors": ["Mean errors of r²SCAN+rVV10 against measurements at room temperature, with marks that were set beforehand: monoclinic and polar fluorites' static permittivity, 17% on 4 values (mark 25%); bulk yttria-stabilised zirconia's static permittivity, 21% on 4 values (mark 20%) and 44% on 1 change with doping, which misses; doped tetragonal and cubic films' static permittivity, 41% on 6 values (mark 25%), which misses; yttria-stabilised zirconia's optical permittivity, 9% on 1 value (mark 10%).", "For HfO2 and its alloys alone, the sizes were off by these amounts: static permittivity −31 to +145% (8 values).", "For ZrO2 and its alloys alone, the sizes were off by these amounts: static permittivity −11 to +27% (6 values); optical permittivity +9% (1 value).", "Laboratories differ by up to about half on these permittivities. Stiffnesses, piezoelectric constants, strained films and uncompensated vacancies weren't checked against measurements.", "Against denser k-meshes, in one or two doped cells, the semilocal permittivities, stiffnesses and e33 moved by 0.2% at most, and the shears' e by under 2%, but the one k-point splits tetragonal HfO2's two equal principal values by up to 6%.", "In 16 polar cells VASP, along our DFT code's patterns of shifts, differed on average by 2.9% in the ions' part of ε33, 3.7% in e33 and 0.6% in C33.", "In 3 doped hafnias, the standard deviation between two or three quasi-random arrangements was 0 to 2% in the monoclinic phase's mean static permittivity, 1 to 5% in the polar one's, 18 to 39% in the tetragonal one's and 7 to 43% in e33.", "In 5 doped zirconias, the standard deviation between two or three quasi-random arrangements was 0 to 1% in the monoclinic phase's mean static permittivity, 1 to 10% in the polar one's, 2 to 7% in the tetragonal one's and 3 to 32% in e33."], "doubts": ["Some of these results are doubtful; see the notes after them."], "phases": {"polar orthorhombic (Pca2₁)": {"mean_static_permittivity": {"r²SCAN+rVV10": 21.0, "r²SCAN": 21.7, "PBEsol": 22.3, "LDA": 21.2, "HSE06": 20.9}, "static_permittivity_11_22_33": {"r²SCAN+rVV10": [18.6, 22.3, 22.1], "r²SCAN": [19.1, 23.2, 22.8], "PBEsol": [19.8, 24.1, 23.0], "LDA": [18.9, 22.9, 21.7], "HSE06": [18.4, 22.2, 22.2]}, "mean_optical_permittivity": {"r²SCAN+rVV10": 4.68, "r²SCAN": 4.65, "PBEsol": 5.07, "LDA": 5.1, "HSE06": 4.36}, "e33_C_per_m2": {"r²SCAN+rVV10": -1.35, "r²SCAN": -1.22, "PBEsol": -1.27, "LDA": -1.4, "HSE06": -1.21}, "e31_C_per_m2": {"r²SCAN+rVV10": -1.35, "r²SCAN": -1.61, "PBEsol": -1.32, "LDA": -1.03, "HSE06": -1.63}, "e32_C_per_m2": {"r²SCAN+rVV10": -1.4, "r²SCAN": -1.4, "PBEsol": -1.34, "LDA": -1.31, "HSE06": -1.34}, "e15_C_per_m2": {"r²SCAN+rVV10": -0.19, "r²SCAN": -0.25, "PBEsol": -0.19, "LDA": -0.11, "HSE06": -0.27}, "e24_C_per_m2": {"r²SCAN+rVV10": 0.61, "r²SCAN": 0.59, "PBEsol": 0.65, "LDA": 0.69, "HSE06": 0.51}, "d33_pm_per_V": {"r²SCAN+rVV10": -2.2, "r²SCAN": -1.6, "PBEsol": -2.0, "LDA": -2.6, "HSE06": -1.6}, "d31_pm_per_V": {"r²SCAN+rVV10": -2.0, "r²SCAN": -3.2, "PBEsol": -2.1, "LDA": -0.8, "HSE06": -3.4}, "d32_pm_per_V": {"r²SCAN+rVV10": -2.1, "r²SCAN": -1.9, "PBEsol": -2.0, "LDA": -2.1, "HSE06": -1.6}, "d15_pm_per_V": {"r²SCAN+rVV10": -2.2, "r²SCAN": -3.2, "PBEsol": -2.3, "LDA": -1.2, "HSE06": -3.4}, "d24_pm_per_V": {"r²SCAN+rVV10": 6.6, "r²SCAN": 6.6, "PBEsol": 7.6, "LDA": 7.6, "HSE06": 5.6}, "d33f_pm_per_V": {"r²SCAN+rVV10": -3.46, "r²SCAN": -3.1, "PBEsol": -3.38, "LDA": -3.61, "HSE06": -3.04}, "C11_C22_C33_GPa": {"r²SCAN+rVV10": [389, 397, 392], "r²SCAN": [366, 396, 394], "PBEsol": [371, 380, 376], "LDA": [408, 399, 390], "HSE06": [359, 402, 400]}, "C23_C13_C12_GPa": {"r²SCAN+rVV10": [130, 119, 154], "r²SCAN": [129, 110, 143], "PBEsol": [128, 118, 149], "LDA": [137, 134, 168], "HSE06": [130, 106, 140]}, "C44_C55_C66_GPa": {"r²SCAN+rVV10": [92, 87, 126], "r²SCAN": [90, 81, 121], "PBEsol": [85, 81, 118], "LDA": [90, 89, 128], "HSE06": [92, 79, 120]}, "Hill_bulk_and_shear_moduli_GPa": {"r²SCAN+rVV10": [220, 111], "r²SCAN": [213, 108], "PBEsol": [213, 104], "LDA": [230, 110], "HSE06": [212, 108]}, "gap_eV": {"r²SCAN+rVV10": 3.8, "r²SCAN": 3.89, "PBEsol": 3.41, "LDA": 3.36, "HSE06": 5.0}, "lattice_constants_A": {"r²SCAN+rVV10": [5.245, 5.033, 5.072], "r²SCAN": [5.262, 5.045, 5.088], "PBEsol": [5.242, 5.033, 5.07], "LDA": [5.194, 4.992, 5.025], "HSE06": [5.26, 5.05, 5.091]}, "what_explains_them_in_r²SCAN+rVV10": {"volume_per_cation_site_A3": 33.48, "density_g_per_cm3": 10.374, "by_element": {"Ho": {"coordination": 6.4, "bond_A": 2.255, "bader_charge_e": 2.19, "mean_born_charge_e": 3.94, "shift_against_O_pm_per_MV_per_cm": 0.92, "shift_against_O_pm_per_percent_of_strain": -1.7}, "Hf": {"coordination": 6.7, "bond_A": 2.129, "bader_charge_e": 2.73, "mean_born_charge_e": 5.17, "shift_against_O_pm_per_MV_per_cm": 0.71, "shift_against_O_pm_per_percent_of_strain": -0.98}, "O": {"coordination": 3.4, "bond_A": 2.133, "bader_charge_e": -1.37, "mean_born_charge_e": -2.59}}, "largest_shear_stress_that_the_held_shape_leaves_GPa": 0.6, "anions'_mean_polar_shift_A": 0.273, "vacancies'_and_guest_anions'_sites": [{"what": "anion vacancy", "bonded_sites": ["Hf", "Hf", "Ho"], "nearest_dopant_A": 2.0}], "effective_polar_frequency_per_cm": 305, "ions'_part_of_the_permittivity_33": {"linear": 17.4, "between fields of ±1 MV/cm": 17.4}, "with_the_ions_clamped": {"e33_C_per_m2": 0.58, "C33_GPa": 444}, "ions'_part_of_e33_C_per_m2": {"linear": -1.93, "between strains of ±0.5%": -1.93}}}, "tetragonal (P4₂/nmc)": {"mean_static_permittivity": {"r²SCAN+rVV10": 58.3, "r²SCAN": 46.1, "PBEsol": 60.3, "LDA": 42.3, "HSE06": 37.4}, "static_permittivity's_principal_values": {"r²SCAN+rVV10": [20.0, 73.5, 81.4], "r²SCAN": [20.5, 41.7, 76.0], "PBEsol": [21.3, 78.2, 81.4], "LDA": [21.6, 49.1, 56.1], "HSE06": [20.6, 38.9, 52.7]}, "mean_optical_permittivity": {"r²SCAN+rVV10": 4.73, "r²SCAN": 4.67, "PBEsol": 5.13, "LDA": 5.17, "HSE06": 4.39}, "Hill_bulk_and_shear_moduli_GPa": {"r²SCAN+rVV10": [204, 64]}, "gap_eV": {"r²SCAN+rVV10": 4.95, "r²SCAN": 4.99, "PBEsol": 4.38, "LDA": 4.28, "HSE06": 6.06}, "lattice_constants_A": {"r²SCAN+rVV10": [5.152, 5.065, 5.073], "r²SCAN": [5.184, 5.093, 5.083], "PBEsol": [5.146, 5.062, 5.07], "LDA": [5.082, 5.019, 5.029], "HSE06": [5.181, 5.102, 5.081]}, "share_of_Hf_and_Zr_with_eight_bonds_of_those_that_vacancies_allow": {"r²SCAN+rVV10": 0.99, "r²SCAN": 0.57, "PBEsol": 0.99, "LDA": 0.99, "HSE06": 0.53}, "what_explains_them_in_r²SCAN+rVV10": {"volume_per_cation_site_A3": 33.09, "density_g_per_cm3": 10.494, "by_element": {"Ho": {"coordination": 7.7, "bond_A": 2.314, "bader_charge_e": 2.22, "mean_born_charge_e": 3.98, "shift_against_O_pm_per_MV_per_cm": 4.3}, "Hf": {"coordination": 6.7, "bond_A": 2.142, "bader_charge_e": 2.74, "mean_born_charge_e": 5.25, "shift_against_O_pm_per_MV_per_cm": 3.61}, "O": {"coordination": 3.4, "bond_A": 2.15, "bader_charge_e": -1.37, "mean_born_charge_e": -2.63}}, "largest_shear_stress_that_the_held_shape_leaves_GPa": 0.6, "anions'_mean_tetragonal_shift_along_a_b_c_A": [0.22, 0.01, 0.06], "vacancies'_and_guest_anions'_sites": [{"what": "anion vacancy", "bonded_sites": ["Hf", "Hf", "Hf", "Hf"], "nearest_dopant_A": 4.0}], "effective_polar_frequency_per_cm": 169, "ions'_part_of_the_permittivity_33": {"linear": 73.8, "between fields of ±1 MV/cm": 90.7}}}, "monoclinic (P2₁/c)": {"mean_static_permittivity": {"r²SCAN+rVV10": 17.0, "r²SCAN": 17.4, "PBEsol": 17.9, "LDA": 17.1, "HSE06": 16.8}, "static_permittivity's_principal_values": {"r²SCAN+rVV10": [14.3, 17.5, 19.1], "r²SCAN": [14.7, 17.9, 19.5], "PBEsol": [15.1, 18.4, 20.2], "LDA": [14.3, 17.6, 19.3], "HSE06": [14.5, 17.1, 18.7]}, "mean_optical_permittivity": {"r²SCAN+rVV10": 4.51, "r²SCAN": 4.48, "PBEsol": 4.87, "LDA": 4.9, "HSE06": 4.2}, "Hill_bulk_and_shear_moduli_GPa": {"r²SCAN+rVV10": [198, 98]}, "gap_eV": {"r²SCAN+rVV10": 4.23, "r²SCAN": 4.3, "PBEsol": 3.78, "LDA": 3.71, "HSE06": 5.43}, "lattice_constants_A": {"r²SCAN+rVV10": [5.292, 5.128, 5.188], "r²SCAN": [5.318, 5.149, 5.19], "PBEsol": [5.296, 5.131, 5.184], "LDA": [5.241, 5.084, 5.147], "HSE06": [5.324, 5.16, 5.185]}, "what_explains_them_in_r²SCAN+rVV10": {"angles_deg": [90.0, 90.0, 99.3], "volume_per_cation_site_A3": 34.74, "density_g_per_cm3": 9.997, "by_element": {"Ho": {"coordination": 6.8, "bond_A": 2.264, "bader_charge_e": 2.2, "mean_born_charge_e": 3.87, "shift_against_O_pm_per_MV_per_cm": 0.49}, "Hf": {"coordination": 6.6, "bond_A": 2.123, "bader_charge_e": 2.72, "mean_born_charge_e": 5.1, "shift_against_O_pm_per_MV_per_cm": 0.5}, "O": {"coordination": 3.4, "bond_A": 2.129, "bader_charge_e": -1.36, "mean_born_charge_e": -2.55}}, "largest_shear_stress_that_the_held_shape_leaves_GPa": 0.5, "vacancies'_and_guest_anions'_sites": [{"what": "anion vacancy", "bonded_sites": ["Hf", "Hf", "Hf"], "nearest_dopant_A": 3.6}], "effective_polar_frequency_per_cm": 342, "ions'_part_of_the_permittivity_33": {"linear": 13.0, "between fields of ±1 MV/cm": 13.0}}}}, "changes": {"from": "HfO2, stress-free", "the polar phase's mean static permittivity": {"r²SCAN+rVV10": 0.1, "r²SCAN": 0.1, "PBEsol": 0.0, "LDA": 0.1, "HSE06": 0.1, "methods_agree_on_the_sign": "too close to tell"}, "the polar phase's e33, in C/m²": {"r²SCAN+rVV10": 0.05, "r²SCAN": 0.05, "PBEsol": 0.07, "LDA": 0.07, "HSE06": 0.09, "methods_agree_on_the_sign": "yes"}, "the polar phase's d33 with its plane clamped, in pm/V": {"r²SCAN+rVV10": -0.04, "r²SCAN": 0.0, "PBEsol": 0.04, "LDA": 0.03, "HSE06": 0.07, "methods_agree_on_the_sign": "too close to tell"}, "the tetragonal phase's mean static permittivity": {"r²SCAN+rVV10": -21.3, "r²SCAN": -76.0, "PBEsol": -25.1, "LDA": -13.9, "HSE06": -43.9, "methods_agree_on_the_sign": "yes"}, "the monoclinic phase's mean static permittivity": {"r²SCAN+rVV10": -0.3, "r²SCAN": -0.2, "PBEsol": -0.3, "LDA": -0.4, "HSE06": -0.2, "methods_agree_on_the_sign": "too close to tell"}}, "r²SCAN+rVV10_structure_of_the_polar_phase": {"cell_A": [[10.491, 0.0, 0.0], [0.0, 10.066, 0.0], [0.0, 0.0, 10.144]], "fractional_positions": {"Ho": "0.9878 0.9952 0.9977; 0.7657 0.4868 0.7436", "Hf": "0.9842 0.9908 0.5015; 0.0180 0.7558 0.7494; 0.0189 0.7582 0.2496; 0.9841 0.4905 0.9997; 0.9844 0.4907 0.4971; 0.0159 0.2582 0.7502; 0.0175 0.2607 0.2505; 0.7660 0.9872 0.7465; 0.7682 0.9949 0.2543; 0.7400 0.7684 0.0182; 0.7354 0.7598 0.4974; 0.7667 0.4912 0.2500; 0.7339 0.2579 0.0015; 0.7338 0.2556 0.4978; 0.4835 0.9917 0.9975; 0.4824 0.9938 0.4969; 0.4984 0.7641 0.7413; 0.5148 0.7588 0.2487; 0.4858 0.4899 0.0036; 0.4864 0.4877 0.5035; 0.5160 0.2554 0.7511; 0.5162 0.2588 0.2499; 0.2606 0.9927 0.7500; 0.2664 0.9918 0.2484; 0.2343 0.7566 0.9995; 0.2321 0.7579 0.4979; 0.2681 0.4880 0.7507; 0.2684 0.4914 0.2523; 0.2330 0.2618 0.0038; 0.2334 0.2578 0.4999", "O": "0.8569 0.8455 0.8721; 0.8829 0.8510 0.6249; 0.8688 0.8558 0.3775; 0.8782 0.8510 0.1336; 0.9341 0.5933 0.8234; 0.8226 0.5920 0.5548; 0.9366 0.5874 0.3126; 0.8121 0.5879 0.0612; 0.8734 0.3437 0.8784; 0.8849 0.3511 0.6212; 0.8660 0.3555 0.3745; 0.8833 0.3591 0.1271; 0.9307 0.0854 0.7995; 0.8118 0.0829 0.5631; 0.9348 0.0914 0.3213; 0.8104 0.0943 0.0788; 0.6151 0.8611 0.8744; 0.6281 0.8912 0.6251; 0.6152 0.8928 0.3757; 0.6319 0.9015 0.1272; 0.5823 0.6469 0.5937; 0.6846 0.6627 0.3177; 0.5718 0.6589 0.0701; 0.6140 0.3897 0.8777; 0.6276 0.3819 0.6197; 0.6180 0.3964 0.3737; 0.6334 0.3937 0.1263; 0.6790 0.1490 0.8263; 0.5664 0.1545 0.5716; 0.6806 0.1604 0.3212; 0.5618 0.1613 0.0695; 0.3624 0.8565 0.8720; 0.3784 0.8577 0.6197; 0.3654 0.8549 0.3717; 0.3871 0.8556 0.1212; 0.4474 0.5907 0.8246; 0.3257 0.5953 0.5762; 0.4360 0.5921 0.3261; 0.3207 0.5913 0.0737; 0.3675 0.3555 0.8758; 0.3832 0.3540 0.6261; 0.3690 0.3561 0.3774; 0.3824 0.3552 0.1274; 0.4335 0.0843 0.8167; 0.3153 0.0905 0.5700; 0.4337 0.0902 0.3194; 0.3171 0.0882 0.0671; 0.1206 0.8859 0.8685; 0.1325 0.8945 0.6219; 0.1166 0.8951 0.3749; 0.1404 0.8878 0.1283; 0.1884 0.6551 0.8195; 0.0705 0.6573 0.5701; 0.1842 0.6584 0.3219; 0.0655 0.6614 0.0678; 0.1192 0.3951 0.8760; 0.1353 0.3949 0.6264; 0.1191 0.3947 0.3757; 0.1349 0.4030 0.1270; 0.1801 0.1574 0.8256; 0.0670 0.1608 0.5680; 0.1857 0.1606 0.3200; 0.0711 0.1728 0.0766"}}, "notes_on_the_results": {"doubts": ["In r²SCAN and HSE06 the tetragonal cell has distorted with the cell's own period, and only 53 to 57% of the Hf and Zr that could have eight bonds keep them. That can halve its permittivity. The other methods are in a less distorted form.", "The tetragonal phase's ions don't respond linearly to fields of ±1 MV/cm in r²SCAN+rVV10, so its linear values may hold only for much smaller ones.", "The methods disagree widely on the tetragonal phase's mean static permittivity: from 37.4 to 60.3.", "The tetragonal phase's atoms moved further after its cell was relaxed, which leaves a stress of 0.6 GPa in r²SCAN."]}, "run_times": ["one phase's search with PET-MAD, and its r²SCAN+rVV10 relaxations in our DFT code, 6 runs (95 atoms): 470 to 2,335 s each on 8 vCPUs (AMD EPYC, Intel Xeon).", "r²SCAN+rVV10 relaxations and responses to fields and strains, for 3 phases, in our DFT code (95 atoms): 5,510 s on 16 vCPUs (Intel Xeon 6975P-C).", "the phases relaxed again in r²SCAN, in our DFT code, with steps from PET-MAD (95 atoms): 341 s on 8 vCPUs (Intel Xeon).", "r²SCAN relaxations and responses to fields and strains, for 3 phases, in our DFT code (95 atoms): 2,549 s on 16 vCPUs (Intel Xeon).", "the phases relaxed again in PBEsol, in our DFT code, with steps from PET-MAD (95 atoms): 225 s on 8 vCPUs (Intel Xeon).", "PBEsol relaxations and responses to fields and strains, for 3 phases, in our DFT code (95 atoms): 1,966 s on 16 vCPUs (AMD EPYC).", "the phases relaxed again in LDA, in our DFT code, with steps from PET-MAD (95 atoms): 256 s on 8 vCPUs (Intel Xeon).", "LDA relaxations and responses to fields and strains, for 3 phases, in our DFT code (95 atoms): 1,795 s on 16 vCPUs (Intel Xeon).", "HSE06 relaxations and responses to fields and strains, for 3 phases, in our DFT code (95 atoms): 533 s on one H100."]}